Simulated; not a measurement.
{"subject": "Diffusion of one Co adatom at an A step (with a square microfacet) of Co(0001)", "series": ["Adatoms at an A step (with a square microfacet) of Co(0001), in which the adatom changes", "Co adatoms at an A step (with a square microfacet) of metals' close-packed faces, in which the substrate's metal changes", "Metals' own adatoms at an A step (with a square microfacet) of metals' close-packed faces, in which the metal changes"], "substrate": "The cell has Co₁₀₈ and one adatom, in 7.55 × 17.90 Å at 90°, and is 24.5 Å high. It was cut from the hcp crystal (a = 2.516 Å in RPBE, and r²SCAN+rVV10's c/a of 1.626), with close-packed rows along x, and its lowest 54 atoms are held. The slab is the vicinal (1 0 -1 8) face, whose straight steps have no kinks and lie only four or five rows apart. In RPBE the slab's moments of over 0.3 μB are all parallel. The clean slab was relaxed in each semilocal method, also from one random shake, which found nothing lower by over 0.02 eV. No other reconstruction was tried, whatever the real face does.", "method": {"RPBE": "Plane-wave PAW in the DFT code, with a cutoff of 420 eV (the middle of a smooth one), 4 × 2 k-points shifted off Γ, Gaussian smearing of 0.15 eV extrapolated to zero, and a dipole correction. Spin is collinear, with a free moment. Each site and saddle is converged to 0.03 eV/Å on DFT's own forces, and each saddle's DFT curvature along its path is negative or nearly zero, unless a doubt says otherwise. Forces had an SCF tolerance of 1e-6 eV an atom, which is looser than the default. Each energy had the default, and the program's search for lower electronic states. In a magnetic slab that search keeps the order of the slab's moments.", "r²SCAN+rVV10": "Converged in the same way at its own lattice constant (-2.1%), with a cutoff of 510 eV. Its points began at RPBE's, and it had no search of its own for other sites or paths.", "search": "The learned potential PET-OMat-S v1.0.0, corrected to this case's 32 RPBE points, proposed the structures. From 16 unlike places it found 5 sites and traced 4 paths between sites, and 2 exchanges with one surface atom, of which DFT followed the lowest if it came within about 0.6 eV of the hops. Every energy here is DFT's, but which sites a saddle joins, and the stability of each point in other directions, rest on that corrected potential.", "left_out": "The energies have no zero-point or thermal part, and no spin–orbit coupling. The cell is neutral, and the surface has no defects but those named."}, "known_errors": ["Against 5 measured barriers along steps, r²SCAN+rVV10's median error is 35% (0.27 eV), and against 10 measured Ehrlich–Schwoebel barriers it is 0.15 eV (120% of their mean size), with 0.68 eV the worst. PBEsol's are 39% and 136%, and RPBE's 30% and 98%. Always guessing the median measured value would err by 18% and 0.05 eV (44%), so both miss our marks. It was noticed afterwards that one measured descent probably counts from a trap at the step's brink. Counted so, r²SCAN+rVV10's median error falls to 0.10 eV (85%), which still misses. Real steps have kinks, at which descent can be easier. On flat faces, mostly of metals, r²SCAN+rVV10's barriers have a median error of 26% against 87 measurements, which misses our mark of 20%.", "Against 26 measured adsorption energies of metal atoms, nearly all on metals, r²SCAN+rVV10's median error is 26% (0.53 eV; always guessing the measured median gives 15%), and it binds too strongly in 21. That misses our mark of 10%.", "A harder search from other starts, begun on another potential, was made for 7 random cases of this sort (1 slower one had not ended, and may do worse). It changed none of 27 barriers by over 0.03 eV, and 1 more had a value in only one of the searches. Rearranged structures are only met by chance, and it met one over 0.1 eV below the usual search's lowest in none of those cases.", "In 4 random cases at steps, one more layer with a finer k-mesh and more vacuum changed barriers by a mean of 0.02 eV (4% of their mean size) and at most 0.05 eV, and adsorption energies by a mean of 0.01 eV (1% or less of their mean size) and at most 0.01 eV. It changed one case's Ehrlich–Schwoebel barriers by more, from +0.09 to -0.06 eV by a hop, and from -0.07 to -0.16 by exchange. Wider terraces weren't tried. "], "meanings": "An adsorption energy is from the clean slab and the free atom, and is negative where the atom binds. The terrace's hop runs along the step, between the first and second rows behind the edge's own. A barrier for descending counts from the lowest site at the brink, or from the terrace's if the brink has none. An Ehrlich–Schwoebel barrier is the descent's saddle less that of the terrace's hop. In an exchange the adatom takes the place of an atom of the edge, and pushes it out to the step's foot. Exchange on the terrace and along the foot isn't covered, though on some (100) faces it is the terrace's easier move.", "energies_eV": {"barrier for hopping on the terrace": {"RPBE": 0.115, "r²SCAN+rVV10": 0.058}, "barrier for hopping along the step's foot": {"RPBE": 0.4, "r²SCAN+rVV10": 0.216}, "barrier for descending by a hop": {"RPBE": 0.665, "r²SCAN+rVV10": 0.75}, "Ehrlich–Schwoebel barrier, by a hop": {"RPBE": 0.665, "r²SCAN+rVV10": 0.927}, "barrier for descending by exchange": {"RPBE": 0.358, "r²SCAN+rVV10": 0.246}, "Ehrlich–Schwoebel barrier, by exchange": {"RPBE": 0.359, "r²SCAN+rVV10": 0.423}, "energy at the step's foot, from the terrace": {"RPBE": -0.675, "r²SCAN+rVV10": -0.585}, "adsorption energy at the step's foot": {"RPBE": -4.066, "r²SCAN+rVV10": -4.56}}, "rates_per_second": {"about": "At 25, 100, 250 and 400 °C, for crossing one copy of that saddle from the site that its barrier counts from, by transition-state theory with no tunnelling or recrossing. Every method takes RPBE's prefactors, which treat the adatom alone, on a held slab, as a quantum harmonic oscillator. The prefactors haven't been checked against measurements, and an error of 0.1 eV in a barrier changes a rate 49-fold at 25 °C and 5.6-fold at 400 °C.", "hopping on the terrace": {"prefactor": "2.5e12, 2.5e12, 2.5e12, 2.5e12 (from vibrations of 3.1, 3.2 and 6.7 THz at the site, and 4.1 and 6.6 THz across the saddle)", "RPBE": "2.8e10, 6.9e10, 1.9e11, 3.4e11", "r²SCAN+rVV10": "2.6e11, 4.1e11, 6.8e11, 9.1e11"}, "hopping along the step's foot": {"prefactor": "4.5e12, 4.4e12, 4.4e12, 4.4e12 (from vibrations of 3.8, 4.2 and 5.9 THz at the site, and 3.5 and 6.0 THz across the saddle)", "RPBE": "7.7e5, 1.8e7, 6.2e8, 4.5e9", "r²SCAN+rVV10": "1.0e9, 5.4e9, 3.7e10, 1.1e11"}, "descending by a hop": {"prefactor": "3.2e12, 3.2e12, 3.2e12, 3.2e12 (from vibrations of 2.9, 3.5 and 6.6 THz at the site, and 3.5 and 6.0 THz across the saddle)", "RPBE": "1.9e1, 3.4e3, 1.3e6, 3.4e7", "r²SCAN+rVV10": "6.8e-1, 2.4e2, 1.9e5, 7.8e6"}, "descending by exchange": {"prefactor": "2.5e12, 2.5e12, 2.5e12, 2.5e12 (assumed to be that for hopping on the terrace, so these rates may be tenfold off or more)", "RPBE": "2.2e6, 3.6e7, 8.8e8, 5.2e9", "r²SCAN+rVV10": "1.7e8, 1.2e9, 1.1e10, 3.6e10"}}, "sites_and_saddles_in_RPBE": {"terrace site": {"nearest_neighbours_A": "3 Co at 2.28", "distance_beyond_the_edge's_row_A": -2.85, "height_over_the_edge's_row_A": 1.8, "most_displaced_atom_of_the_slab": "Co, by 0.07 Å", "adatom's_Bader_charge_e": 0.05, "adatom's_Hirshfeld_moment_muB_along_the_top_layer's": 2.19, "change_in_the_work_function_eV": -0.25, "atoms_around_the_adatom_A": "Co 0.00 0.00 0.00; Co -1.30 1.11 -1.51; Co 1.30 1.11 -1.51; Co 0.00 -1.08 -2.01; Co 0.00 3.16 -1.10; Co -2.51 -1.02 -2.00; Co 2.51 -1.02 -2.00; Co 0.00 0.83 -3.62"}, "saddle on the terrace": {"energy_over_the_terrace_site_eV": 0.115, "nearest_neighbours_A": "1 Co at 2.23, 1 Co at 2.24, 1 Co at 2.55", "distance_beyond_the_edge's_row_A": -3.28, "height_over_the_edge's_row_A": 1.8, "most_displaced_atom_of_the_slab": "Co, by 0.12 Å", "adatom's_Bader_charge_e": 0.04, "adatom's_Hirshfeld_moment_muB_along_the_top_layer's": 2.2, "change_in_the_work_function_eV": -0.25, "adatom's_rough_share_of_the_motion_along_the_path": 0.92, "atoms_around_the_adatom_A": "Co 0.00 0.00 0.00; Co 0.51 1.61 -1.45; Co -0.85 -0.67 -1.96; Co 1.68 -0.61 -1.82; Co -2.01 1.46 -1.38; Co 3.00 1.50 -1.45; Co 0.45 -2.74 -2.40; Co -0.80 1.25 -3.52; Co -0.79 3.64 -1.01; Co -3.34 -0.61 -1.92; Co 0.46 -0.87 -4.00; Co 1.72 1.24 -3.53; Co 1.75 3.66 -1.01"}, "site at the brink": {"energy_over_the_terrace_site_eV": 0.116, "nearest_neighbours_A": "1 Co at 2.24, 2 Co at 2.30", "distance_beyond_the_edge's_row_A": -0.72, "height_over_the_edge's_row_A": 1.75, "most_displaced_atom_of_the_slab": "Co, by 0.09 Å", "adatom's_Bader_charge_e": 0.0, "adatom's_Hirshfeld_moment_muB_along_the_top_layer's": 2.12, "change_in_the_work_function_eV": -0.19, "atoms_around_the_adatom_A": "Co 0.00 0.00 0.00; Co 0.00 -1.05 -1.98; Co -1.31 1.15 -1.50; Co 1.32 1.15 -1.50; Co -2.50 -0.97 -1.96; Co 2.51 -0.97 -1.96; Co 0.00 0.88 -3.56; Co -1.26 -3.11 -2.46; Co 1.27 -3.11 -2.46"}, "saddle of the descent by a hop": {"energy_over_the_terrace_site_eV": 0.781, "nearest_neighbours_A": "2 Co at 2.24", "distance_beyond_the_edge's_row_A": 0.85, "height_over_the_edge's_row_A": 1.64, "most_displaced_atom_of_the_slab": "Co, by 0.08 Å", "adatom's_Bader_charge_e": 0.06, "adatom's_Hirshfeld_moment_muB_along_the_top_layer's": 2.26, "change_in_the_work_function_eV": -0.22, "adatom's_rough_share_of_the_motion_along_the_path": 0.94, "atoms_around_the_adatom_A": "Co 0.00 0.00 0.00; Co -1.29 -0.52 -1.76; Co 1.29 -0.52 -1.76; Co 0.00 -2.57 -2.21; Co -1.26 1.45 -3.27; Co 1.27 1.45 -3.27; Co 0.00 -0.68 -3.83; Co -3.77 -0.38 -1.80"}, "saddle of the descent by exchange": {"energy_over_the_terrace_site_eV": 0.474, "nearest_neighbours_A": "1 Co at 2.23, 1 Co at 2.29, 1 Co at 2.36, 1 Co at 2.56", "distance_beyond_the_edge's_row_A": -0.61, "height_over_the_edge's_row_A": 1.15, "most_displaced_atom_of_the_slab": "Co, by 1.25 Å, with its neighbours 1 Co at 2.21, 1 Co at 2.23, 1 Co at 2.34, 1 Co at 2.59, 1 Co at 2.63 Å", "adatom's_Bader_charge_e": -0.02, "adatom's_Hirshfeld_moment_muB_along_the_top_layer's": 2.05, "change_in_the_work_function_eV": -0.07, "adatom's_rough_share_of_the_motion_along_the_path": 0.38, "atoms_around_the_adatom_A": "Co 0.00 0.00 0.00; Co -0.74 1.94 -0.81; Co 1.14 -1.37 -1.43; Co -1.42 -1.28 -1.39; Co 2.26 0.80 -0.91; Co -2.76 0.77 -0.92; Co 1.04 0.63 -2.92; Co -1.41 0.66 -2.96; Co -0.17 -1.48 -3.51; Co -0.16 -3.38 -1.91; Co -0.07 2.86 -2.70; Co 3.60 -1.29 -1.43"}, "site at the step's foot": {"energy_over_the_terrace_site_eV": -0.675, "nearest_neighbours_A": "2 Co at 2.33, 2 Co at 2.44, 1 Co at 2.46", "distance_beyond_the_edge's_row_A": 2.11, "height_over_the_edge's_row_A": -0.06, "most_displaced_atom_of_the_slab": "Co, by 0.04 Å", "adatom's_Bader_charge_e": 0.03, "adatom's_Hirshfeld_moment_muB_along_the_top_layer's": 2.02, "change_in_the_work_function_eV": -0.06, "atoms_around_the_adatom_A": "Co 0.00 0.00 0.00; Co 1.30 -0.17 -1.93; Co -1.30 -0.17 -1.93; Co 1.26 -2.05 -0.40; Co -1.26 -2.05 -0.40; Co 0.00 1.97 -1.47; Co 0.00 -2.29 -2.46; Co 2.51 1.95 -1.50; Co -2.51 1.95 -1.50; Co 0.00 0.98 -3.74"}, "saddle along the step's foot": {"energy_over_the_terrace_site_eV": -0.275, "nearest_neighbours_A": "1 Co at 2.23, 1 Co at 2.44, 2 Co at 2.45", "distance_beyond_the_edge's_row_A": 2.56, "height_over_the_edge's_row_A": -0.14, "most_displaced_atom_of_the_slab": "Co, by 0.19 Å", "adatom's_Bader_charge_e": 0.07, "adatom's_Hirshfeld_moment_muB_along_the_top_layer's": 2.09, "change_in_the_work_function_eV": -0.1, "adatom's_rough_share_of_the_motion_along_the_path": 0.89, "atoms_around_the_adatom_A": "Co 0.00 0.00 0.00; Co 0.01 -0.63 -2.13; Co -1.26 1.49 -1.47; Co 1.27 1.49 -1.47; Co 0.00 -2.41 -0.46; Co -2.50 -0.61 -1.91; Co 2.51 -0.61 -1.91; Co -2.50 -2.53 -0.42; Co 2.51 -2.53 -0.42; Co 0.00 3.60 -1.06; Co -1.26 -2.75 -2.50; Co 1.27 -2.75 -2.50; Co -1.27 0.54 -3.80; Co 1.28 0.54 -3.80"}}, "clean_surface": {"work_function_eV": {"RPBE": 4.43, "r²SCAN+rVV10": 4.72}, "largest_Hirshfeld_moment_of_an_atom_muB": {"RPBE": 1.9, "r²SCAN+rVV10": 2.0}}, "free_atom": {"moment_muB": {"RPBE": 3.0, "r²SCAN+rVV10": 3.0}}, "run_times": ["r²SCAN+rVV10 relaxation of a bulk metal in the DFT code (2 atoms): 14 s on 8 vCPUs (AMD EPYC).", "r²SCAN+rVV10 relaxation of a clean slab (108 atoms): 966 s on 16 vCPUs (AMD EPYC).", "RPBE relaxation of a bulk metal in the DFT code (2 atoms): 13 s on 8 vCPUs (AMD EPYC).", "RPBE relaxation of a clean slab, 2 runs (108 atoms): 85 to 356 s each on 16 vCPUs (AMD EPYC).", "search for sites and paths on the learned potential PET-OMat-S v1.0.0 (109 atoms): 112 s on 8 vCPUs (Intel Xeon).", "RPBE single points that steer the search in the DFT code, 6 runs (109 atoms): 98 to 264 s each on 16 vCPUs (AMD EPYC).", "search for sites and paths on the learned potential PET-OMat-S v1.0.0, corrected to the DFT points so far, 5 runs (109 atoms): 82 to 284 s each on 8 vCPUs (AMD EPYC, Intel Xeon).", "RPBE points that settle a minimum, and its search for lower states, in the DFT code, 4 runs (109 atoms): 321 to 367 s each on 16 vCPUs (AMD EPYC).", "RPBE points that settle a saddle, and its search for lower states, in the DFT code, 4 runs (109 atoms): 450 to 661 s each on 16 vCPUs (AMD EPYC).", "RPBE single point of a clean slab, with the search for lower states, in the DFT code (108 atoms): 339 s on 16 vCPUs (AMD EPYC).", "RPBE states of a free atom in the DFT code (1 atoms): 30 s on 8 vCPUs (AMD EPYC).", "RPBE single points for the adatom's vibrations in the DFT code, 6 runs (109 atoms): 473 to 665 s each on 16 vCPUs (AMD EPYC).", "r²SCAN+rVV10 single point of a clean slab, with the search for lower states, in the DFT code (108 atoms): 1,022 s on 16 vCPUs (AMD EPYC).", "r²SCAN+rVV10 states of a free atom in the DFT code (1 atoms): 152 s on 8 vCPUs (AMD EPYC).", "r²SCAN+rVV10 points that settle a minimum, and its search for lower states, in the DFT code, 3 runs (109 atoms): 466 to 769 s each on 32 vCPUs (AMD EPYC).", "r²SCAN+rVV10 points that settle a saddle, and its search for lower states, in the DFT code, 4 runs (109 atoms): 709 to 1,337 s each on 32 vCPUs (AMD EPYC)."]}